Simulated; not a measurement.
{"title": "A matched pair for the selective deposition of Ru: Ru(EtCp)(NC₄H₄), with aniline as the inhibitor, on Ru(0001) and on SiOCH", "precursor": "Ru(EtCp)(NC₄H₄) [(ethylcyclopentadienyl)(pyrrolyl)ruthenium]", "inhibitor": "aniline", "co-reactant": "H₂ [hydrogen]", "series": ["Selective deposition: each precursor, after aniline, on two surfaces. The first is bare Ru(0001), and the second is methylated amorphous SiO₂ (a model of SiOCH), with 2.8 Si–CH₃ and 1.4 OH per nm²", "Selective deposition: Ru(EtCp)(NC₄H₄) [(ethylcyclopentadienyl)(pyrrolyl)ruthenium], after each inhibitor, on two surfaces. The first is bare Ru(0001), and the second is methylated amorphous SiO₂ (a model of SiOCH), with 2.8 Si–CH₃ and 1.4 OH per nm²"], "method": "Plane-wave PAW DFT, on periodic slabs. Learned potentials quenched any glass and proposed the poses and paths, and r²SCAN+rVV10 refined the lowest, so it gives the structures, bond lengths and charges. The other functionals' energies are single points on those structures, with hybrids only where the slab has a gap. A lower pose or path may exist, and only a few sorts of first reaction were searched. On a layer those were up to three sorts at what is left of the surface, and one attack on the inhibitor.", "known_errors": "Such calculations failed our test of whether they predict a measured selectivity. A kinetic rule, which we fixed beforehand, turned their energies into a call of growth on one surface, on the other, or with no selectivity. It was right for 22 of 50 published cases (44%), where always saying “no selectivity” is right for 25. Of the 25 selective cases it got 6 and had 3 backwards, and it called 9 of the other 25 selective. Where all the functionals agreed it was right for 19 of 38. On 24 further cases it got 11, as does that same guess. This tests the slabs, the energies and that rule together, and says nothing of any one energy's accuracy. The simpler comparisons of rates that are given here weren't tested themselves, and neither they nor the methods' agreement should be read as a forecast of whether or where a film grows. Each surface is one small, ideal patch, which is taken to stay as it is. A rate is that of the most reactive site that was found, however scarce, so a face with few such sites can seem as reactive as one with many. Steps, grain boundaries, dirt, later reactions, the precursor's decomposition in the gas and the growth of nuclei are left out, so a ratio of first steps' rates isn't a film's selectivity. This method's transition states missed our check against measurements: r²SCAN+rVV10 put 18 of 19, mostly of small molecules on silicon and metals, lower against the gas than experiments do, and was off by 0.38 eV on average (76% of their mean size, or 3.7 decades in a rate at 250 °C), and rev-vdW-DF2 by 0.30 eV (59%). A second check judged r²SCAN+rVV10's mean errors by pass marks that we fixed beforehand. Its measurements are mostly of small molecules, and its desorptions mostly of weakly bound ones, near 200 K. The 55 free-energy barriers to desorption from metals were 22% off, mostly too high, which passes, but is no better than guessing one value for all (rev-vdW-DF2 was 30% off, mostly too low, and misses). Without Au and Ag r²SCAN+rVV10's error is 32%, which would miss. The 31 on bare oxides and graphite were 18% off, which passes (rev-vdW-DF2 was 29% off, and misses). The 20 prefactors of desorption were 1.5 decades off, mostly too high, which only just passes, but is no better than guessing one value for all. The 16 free-energy barriers to a first reaction on metals were 26% off, mostly too low, which misses (rev-vdW-DF2 was 26% off, mostly too low, and misses). The 14 free-energy barriers to a layer's decomposition on metals were 51% off, mostly too high, which misses, and is no better than guessing one value for all (rev-vdW-DF2 was 50% off, and misses). The worst was four times too high, in a perfect layer that left its fragments no free site, and 3 more layers gave no value. The 10 chances that a precursor reacts at a collision were 4.2 decades off, too high in 8, which misses, and is no better than guessing one value for all (rev-vdW-DF2 was 4.0 decades off, too high in 8, and misses). About half of those references are our estimates from the dose that saturates a face, whereas the calculation is for its best site. The 12 chances that H₂ or CH₄ reacts at a collision with a metal were 1.6 decades off, too high in 12, which passes (rev-vdW-DF2 was 1.0 decades off, too high in 10, and passes). The 43 full layers' densities were 27% off, which misses. On metals the outcome was right for 42 of 43 molecules that react on heating, and 18 of 27 that leave whole, which misses. Another 5 of its slowest cases hadn't ended. No rate was checked for a precursor of Mo, Ru or Hf, on a native oxide, or for any precursor on a layer. The SiOCH slab may not be in its lowest form. ", "definitions": "Energies are electronic ones, in eV, with no zero-point term. A binding energy, a top and a reaction energy count from the surface and the molecule apart, and are negative where they lie lower. A reaction's top is its highest saddle, or what stands in for one, and its products may lie higher still. Its barrier is that top above the whole molecule's bound state, as it's given. No barrier was searched between that state and the gas or a path's start, so the desorption barrier is taken as the binding's size. A reaction's values are those of the site where its path was followed, and its product may lie lower at another. A table of the fastest reaction's rates takes each method's own fastest at each temperature. But on a layer each reaction's way in from the gas was followed too, and gives the top where it's the harder step. A layer's loss counts from the intact layer, with any co-reactant apart. It's that of one of the better-held molecules, so a weaker one may go sooner, and the last ones later. A method that has no value for it is given r²SCAN+rVV10's in the fates. Those and the uptakes are a freshly dosed layer's, before any co-reactant. A star marks what is bound to the surface, and ·H a molecule or ligand that has taken up a hydrogen.", "rates": {"about": "Rates are by transition-state theory, from each named method's energies on r²SCAN+rVV10's structures, with a value for each temperature. The spread is the range of the methods' logarithms. rev-vdW-DF2 and optB88-vdW are close kin, so their agreement shows little. Gases are ideal, with their translation, rigid rotation, symmetry number and spin. Calculated vibrations are r²SCAN+rVV10's harmonic ones, of the whole molecule and of the surface's light atoms that it engages. A small imaginary one counts as real, and any under 50 cm⁻¹ is raised to that. Estimated vibrations come from a rule of ours, which turns a gas's rigid motions into soft vibrations and is fitted to calculated ones, so their prefactors are only typical ones. On 919 calculated states, most of them outside that fit, it misses the free energy's thermal part by 12% on average (about 13-fold in a rate at 280 °C), and by far more with bulky ligands, so it's shifted to match a like calculated state where there is one. For a bulky precursor that is bonded or reacting on an insulator's layer, that shift instead comes from fits of ours to how tightly its structure is held, made on about 4,000 calculated states. With each face left out in turn, they miss those states' thermal part by 5% on average (about threefold in a rate at 250 °C). They're less sure in the most crowded states, and at a top that is no saddle. On a conductor's layer the same fits are used, and are less sure, since they were made on insulators. They're corrected there by half of their mean miss on the clean face, for that precursor or else for others. Where a large freed ligand's level on a layer has only an estimate, that is corrected by its mean miss on the clean faces for which we calculated the vibrations. Every site is taken to cover 0.2 nm², to match the calculated one, to ignore its neighbours and to trap each molecule that strikes it while it's empty. Desorption follows from that by detailed balance. “At once” marks a constant over kT/h, about 10¹³ s⁻¹, where this theory fails and no spread is given. A reaction's rate is how fast an unreacted site is converted for good, if that were its only reaction. A product can fall back until its by-product leaves, or until a further step uses it up, which is assumed to take a second. Only the time that a site spends unreacted is counted, so a rate can exceed that step's. A layer's group that leaves as a molecule counts as lost only once it's in the gas. An H atom that splits off an arriving molecule on a metal is assumed not to return. The rate includes the wait for a molecule, so it can't exceed the collisions, and methods that all reach that limit may still differ on the barrier. Tunnelling, other conformers and a weakly bound molecule's free gliding are left out, so the spread isn't the whole error. These are single steps on an ideal face, and not rates of growth.", "celsius": [150, 250, 350], "pressures_Pa": {"precursor": 10, "inhibitor": 100, "co-reactant": 100}}, "surfaces": {"Ru(0001)": {"is": "bare Ru(0001)", "work_function_eV": {"r²SCAN+rVV10": 5.15}}, "SiOCH": {"is": "methylated amorphous SiO₂ (a model of SiOCH), with 2.8 Si–CH₃ and 1.4 OH per nm²", "note": "This is one patch of 1.5 nm² of one glass, whose sites differ from each other and from other patches'. It has strained small rings, and hollows about 5 Å deep. Its methyls are all on top, where a real low-k film also has them inside, and often pores.", "slab's_band_edges_from_the_vacuum_eV": {"r²SCAN+rVV10": {"highest_filled": -7.73, "lowest_empty": -1.43}, "HSE06-D3(BJ)": {"highest_filled": -8.57, "lowest_empty": -1.24}}}}, "precursor_on_the_clean_surfaces": {"Ru(0001)": {"cell": "1.01 nm², 64 atoms before the gas, 3×3 k-points and 510 eV", "doubts": ["Some of these results are doubtful; see the notes after them."], "whole_molecule": {"held_by": "3 bonds between its Ru and the face's Ru, 1 bond between its N and the face's Ru and 4 bonds between its C and the face's Ru", "shortest_distances_Å": {"its Ru to the face's Ru": 2.59, "its N to the face's Ru": 2.06, "its C to the face's Ru": 2.23}, "its_most_stretched_bond": "Ru–C, by 99%", "bader_charge_of_the_bound_molecule_e": -0.42, "binding_energy_eV": {"r²SCAN+rVV10": -4.36, "rev-vdW-DF2": -3.93, "optB88-vdW": -3.88, "spread": "0.48 eV (11%)"}, "vibrations": "calculated", "desorption": {"log10_prefactor_per_second_at_250_C": 18.6, "log10_rate_constant_per_second": {"r²SCAN+rVV10": [-33.1, -23.2, -16.5], "rev-vdW-DF2": [-28.1, -19.1, -13.1], "optB88-vdW": [-27.4, -18.6, -12.6], "spread": [5.7, 4.6, 3.9]}}}, "fastest_reaction_by_r²SCAN+rVV10_at_250_C": {"equation": "Ru(EtCp)(NC₄H₄) → C₁₁H₁₂NRu* + H*, by C–H scission", "doubts": ["Some of these results are doubtful; see the notes after them."], "sort": "scission of one of its C–H bonds", "lengths_at_its_top_Å": {"C–H, parting": 1.48}, "bader_charge_of_the_gas's_atoms_at_its_end_e": -0.92, "reaction_energy_eV": {"r²SCAN+rVV10": -4.1, "rev-vdW-DF2": -3.65, "optB88-vdW": -3.49, "spread": "0.61 eV (15%)"}, "vibrations": "calculated and estimated", "log10_prefactor_per_second_at_250_C": 13.3, "notes_on_the_results": {"doubts": ["By r²SCAN+rVV10 at 250 °C its H could return within a second, so its rate holds only if that H is carried off.", "On its path the molecule comes near its periodic image, so the values include that contact."]}}, "other_reactions": [{"equation": "Ru(EtCp)(NC₄H₄) → Ru(EtCp)* + NC₄H₄*", "doubts": ["Some of these results are doubtful; see the notes after them."], "r²SCAN+rVV10": {"reaction_energy_eV": -3.98}, "notes_on_the_results": {"doubts": ["At 250 °C its product mostly falls back.", "One of its bonds parts where no saddle was located, so its saddle is that of another stage.", "On its path the molecule comes near its periodic image, so the values include that contact."]}}], "notes_on_the_results": {"doubts": ["The bound molecule comes within 2.4 Å of its periodic image, so its energy includes that contact.", "The bound molecule has a bond far longer than in the gas (Ru–C, by 99%), so it's only loosely called whole. Its binding, and the barriers that count from it, are those of a molecule that has already opened or partly come apart."]}}, "SiOCH": {"cell": "1.45 nm², 109 atoms before the gas, 1×1 k-points and 540 eV", "whole_molecule": {"held_by": "1 hydrogen bond between its N and the face's H", "shortest_distances_Å": {"its N to the face's H": 1.65}, "bader_charge_of_the_bound_molecule_e": 0.07, "binding_energy_eV": {"r²SCAN+rVV10": -1.06, "rev-vdW-DF2": -1.01, "optB88-vdW": -1.28, "HSE06-D3(BJ)": -1.19, "ωB97M-V": -1.08, "spread": "0.27 eV (25%)"}, "vibrations": "calculated", "desorption": {"log10_prefactor_per_second_at_250_C": 18.4, "log10_rate_constant_per_second": {"r²SCAN+rVV10": [7.0, 9.2, 10.6], "rev-vdW-DF2": [7.5, 9.6, 11.0], "optB88-vdW": [4.3, 7.0, 8.9], "HSE06-D3(BJ)": [5.3, 7.8, 9.5], "ωB97M-V": [6.7, 8.9, 10.4], "spread": [3.2, 2.6, 2.1]}}}, "fastest_reaction_by_r²SCAN+rVV10_at_250_C": {"equation": "O–H* + Ru(EtCp)(NC₄H₄) → O–Ru(EtCp)* + pyrrole", "doubts": ["Some of these results are doubtful; see the notes after them."], "sort": "exchange of its NC₄H₄ with the face's O–H", "lengths_at_its_top_Å": {"O–H, parting": 1.63, "H–N, forming": 1.06, "Ru–O, forming": 2.59}, "reaction_energy_with_the_by_product_in_the_gas_eV": {"r²SCAN+rVV10": 1.07, "rev-vdW-DF2": 0.98, "optB88-vdW": 0.75, "HSE06-D3(BJ)": 1.01, "ωB97M-V": 1.13, "spread": "0.38 eV (36%)"}, "the_same_with_the_product_settled_to_a_lower_form_which_the_rates_do_not_use_eV": {"r²SCAN+rVV10": 0.97, "rev-vdW-DF2": 0.88, "optB88-vdW": 0.6, "HSE06-D3(BJ)": 0.91, "ωB97M-V": 1.03, "spread": "0.43 eV (44%)"}, "desorption_barrier_of_the_by_product_eV": {"r²SCAN+rVV10": 1.31, "rev-vdW-DF2": 1.18, "optB88-vdW": 1.32, "HSE06-D3(BJ)": 1.19, "ωB97M-V": 1.22, "spread": "0.14 eV (11%)"}, "vibrations": "calculated", "log10_prefactor_per_second_at_250_C": 12.3, "notes_on_the_results": {"doubts": ["Its rate has the by-product leave before the product takes its settled form. If the two go together, the reaction may last more readily than its rate says, by up to 1.0 decades in r²SCAN+rVV10 at 250 °C."]}}, "other_reactions": [{"equation": "O–H* + Ru(EtCp)(NC₄H₄) → O–Ru(NC₄H₄)* + EtCpH", "r²SCAN+rVV10": {"reaction_energy_with_the_by_product_in_the_gas_eV": 2.3}, "notes_on_the_results": {"doubts": ["A path with a saddle 0.12 eV lower was passed over, for its poorer product or its other stages."]}}]}}, "inhibitor_on_the_clean_surfaces": {"Ru(0001)": {"cell": "1.01 nm², 64 atoms before the gas, 3×3 k-points and 510 eV", "whole_molecule": {"held_by": "3 bonds between its C and the face's Ru and 1 bond between its N and the face's Ru", "shortest_distances_Å": {"its C to the face's Ru": 2.15, "its N to the face's Ru": 2.21}, "its_most_stretched_bond": "C–C, by 4%", "bader_charge_of_the_bound_molecule_e": -0.29, "binding_energy_eV": {"r²SCAN+rVV10": -3.48, "rev-vdW-DF2": -3.03, "optB88-vdW": -2.75, "spread": "0.73 eV (21%)"}, "vibrations": "calculated", "desorption": {"log10_prefactor_per_second_at_250_C": 19.0, "log10_rate_constant_per_second": {"r²SCAN+rVV10": [-22.2, -14.3, -8.9], "rev-vdW-DF2": [-16.8, -10.0, -5.3], "optB88-vdW": [-13.5, -7.2, -3.0], "spread": [8.7, 7.1, 5.9]}}}, "fastest_reaction_by_r²SCAN+rVV10_at_250_C": {"equation": "aniline → NHPh* + H*, by N–H scission", "doubts": ["Some of these results are doubtful; see the notes after them."], "sort": "scission of its N–H bond", "lengths_at_its_top_Å": {"N–H, parting": 1.45}, "bader_charge_of_the_gas's_atoms_at_its_end_e": -1.01, "barrier_eV": {"r²SCAN+rVV10": 0.95, "rev-vdW-DF2": 0.91, "optB88-vdW": 0.94, "spread": "0.04 eV (4%)"}, "top_eV": {"r²SCAN+rVV10": -2.53, "rev-vdW-DF2": -2.12, "optB88-vdW": -1.8, "spread": "0.73 eV (29%)"}, "vibrations": "calculated and estimated", "log10_prefactor_per_second_at_250_C": 13.3, "notes_on_the_results": {"doubts": ["By r²SCAN+rVV10 at 250 °C its H could return within a second, so its rate holds only if that H is carried off.", "Its reaction energy is that of a lower form of the product, to which no way was calculated."]}}, "log10_rate_of_the_fastest_reaction_per_site_per_second": {"r²SCAN+rVV10": [4.1, 5.3, 5.3], "rev-vdW-DF2": [4.6, 5.3, 5.3], "optB88-vdW": [4.2, 5.3, 5.3], "spread": [0.5, 0.0, 0.0]}, "other_reactions": [{"equation": "aniline → C₆H₆N* + H*, by C–H scission", "r²SCAN+rVV10": {"top_eV": -2.55}}]}, "SiOCH": {"cell": "1.45 nm², 109 atoms before the gas, 1×1 k-points and 540 eV", "whole_molecule": {"held_by": "1 hydrogen bond between its N and the face's H and 1 hydrogen bond between its H and the face's O", "shortest_distances_Å": {"its N to the face's H": 1.87, "its H to the face's O": 2.24}, "bader_charge_of_the_bound_molecule_e": 0.06, "binding_energy_eV": {"r²SCAN+rVV10": -0.93, "rev-vdW-DF2": -0.91, "optB88-vdW": -1.13, "HSE06-D3(BJ)": -1.05, "ωB97M-V": -0.98, "spread": "0.22 eV (24%)"}, "vibrations": "calculated", "desorption": {"log10_prefactor_per_second_at_250_C": 17.6, "log10_rate_constant_per_second": {"r²SCAN+rVV10": [7.8, 9.7, 10.9], "rev-vdW-DF2": [8.1, 9.9, 11.1], "optB88-vdW": [5.4, 7.8, 9.3], "HSE06-D3(BJ)": [6.3, 8.5, 9.9], "ωB97M-V": [7.2, 9.2, 10.5], "spread": [2.7, 2.1, 1.8]}}}, "fastest_reaction_by_r²SCAN+rVV10_at_250_C": {"equation": "aniline → NHPh* + H*, by N–H scission, opening one of the face's Si–O bonds", "doubts": ["Some of these results are doubtful; see the notes after them."], "sort": "scission of its N–H bond", "lengths_at_its_top_Å": {"N–H, parting": 1.48, "O–Si, parting": 1.95, "H–O, forming": 1.08, "N–Si, forming": 1.84}, "bader_charge_of_the_gas's_atoms_at_its_end_e": -0.11, "barrier_eV": {"r²SCAN+rVV10": 1.51, "rev-vdW-DF2": 1.56, "optB88-vdW": 1.6, "HSE06-D3(BJ)": 1.48, "ωB97M-V": 1.52, "spread": "0.12 eV (8%)"}, "top_eV": {"r²SCAN+rVV10": 0.58, "rev-vdW-DF2": 0.65, "optB88-vdW": 0.48, "HSE06-D3(BJ)": 0.43, "ωB97M-V": 0.53, "spread": "0.22 eV (38%)"}, "vibrations": "calculated", "log10_prefactor_per_second_at_250_C": 12.2, "notes_on_the_results": {"doubts": ["By r²SCAN+rVV10 at 250 °C its product mostly falls back, so its rate rests on the assumed further step, and would be higher if that is quicker."]}}, "log10_rate_of_the_fastest_reaction_per_site_per_second": {"r²SCAN+rVV10": [-7.3, -8.1, -7.2], "rev-vdW-DF2": [-9.6, -8.7, -7.4], "optB88-vdW": [-7.5, -7.0, -5.9], "HSE06-D3(BJ)": [-6.1, -7.3, -6.7], "ωB97M-V": [-6.7, -7.5, -7.1], "spread": [3.5, 1.7, 1.5]}, "other_reactions": [{"equation": "OH* + aniline → NHPh* + H₂O", "r²SCAN+rVV10": {"top_eV": 0.83, "reaction_energy_with_the_by_product_in_the_gas_eV": 0.24}}]}}, "inhibitor_layers": {"Ru(0001)": {"form": "a layer of C₆H₆N from aniline, held by N–Ru and C–Ru bonds (aniline → C₆H₆N* + ½ H₂)", "molecules_in_the_cell": 3, "molecules_per_nm2": 1.9, "height_Å": 2.6, "bonds_to_the_face": {"N–Ru": {"for_each_molecule": 1.0, "mean_Å": 2.14}, "C–Ru": {"for_each_molecule": 4.7, "mean_Å": 2.28}}, "share_of_the_face_hidden_from_above": 0.74, "widest_opening_from_above_Å": 3.6, "widest_opening_with_one_missing_Å": 6.8, "energy_of_adding_the_first_eV": {"r²SCAN+rVV10": -2.85, "rev-vdW-DF2": -2.47, "optB88-vdW": -2.26, "spread": "0.59 eV (21%)"}, "loss_by_H₂": {"equation": "C₆H₆N* + H₂ → aniline + H*", "doubts": ["Some of these results are doubtful; see the notes after them."], "top_eV": {"rev-vdW-DF2": -0.07, "optB88-vdW": 0.04}, "note": "In r²SCAN+rVV10 its top is crossed far faster than this, and the rate is set by the escape of what leaves.", "reaction_energy_with_the_by_product_adsorbed_eV": {"rev-vdW-DF2": -0.86, "optB88-vdW": -0.77}, "reaction_energy_with_the_by_product_in_the_gas_eV": {"r²SCAN+rVV10": 1.84, "rev-vdW-DF2": 1.58, "optB88-vdW": 1.45, "spread": "0.39 eV (21%)"}, "vibrations": "calculated", "log10_rate_per_molecule_per_second": {"r²SCAN+rVV10": [-14.5, -9.3, -6.3], "rev-vdW-DF2": [-10.7, -6.8, -4.2], "optB88-vdW": [-9.2, -5.6, -3.2], "spread": [5.3, 3.7, 3.1]}, "notes_on_the_results": {"doubts": ["The layer is crowded, in that its weakest molecule gains 0.5 eV less than a lone one in r²SCAN+rVV10. Any one molecule's loss can relieve that, so a fast loss may only thin the layer."]}}}, "SiOCH": {"form": "a layer of C₆H₆N and H from aniline, held by N–Si bonds, in which each molecule has opened one of the face's own bonds (aniline → C₆H₆N* + H*)", "doubts": ["Some of these results are doubtful; see the notes after them."], "height_Å": 5.3, "bonds_to_the_face": {"N–Si": {"for_each_molecule": 1.0, "mean_Å": 1.73}}, "hydrogen_bonds": {"the face's O–H to its N": {"for_each_molecule": 0.2, "mean_Å": 1.81}}, "share_of_the_face_hidden_from_above": 0.88, "widest_opening_from_above_Å": 2.2, "widest_opening_with_one_missing_Å": 3.1, "face's_protons_left_in_the_cell": {"O–H": 8}, "energy_of_adding_the_first_eV": {"r²SCAN+rVV10": -0.95, "rev-vdW-DF2": -0.88, "optB88-vdW": -1.04, "HSE06-D3(BJ)": -1.04, "ωB97M-V": -0.98, "spread": "0.16 eV (17%)"}, "notes_on_the_results": {"doubts": ["By r²SCAN+rVV10 this form wouldn't be taken up in 100 s at 100 Pa and then stay for a second, between 100 and 300 °C, so the layer may not form.", "Its first molecule's energy is -0.95 eV in r²SCAN+rVV10, where the separate calculation of its reactions on the clean face gave -0.54, at another site or in another pose or cell.", "The layer with a hole lies 0.5 eV above the best packing of as many molecules, and one of its face's atoms is 3.3 Å from its place on the clean face. So the hole may be more reactive than a site that was never filled."]}}}, "precursor_on_a_full_layer": {"Ru(0001)": {"cell": "1.57 nm², with 139 atoms in the slab and its layer, 2×2 k-points and a cutoff of 510 eV", "doubts": ["Some of these results are doubtful; see the notes after them."], "not_searched": ["The products of scission of its Ru–NC₄H₄ bond didn't keep their bonds as DFT relaxed them."], "whole_molecule": {"held_by": "bonding of its Ru to an inhibitor's N, bonding of its Ru to the face's Ru and hydrogen bonding of its N to an inhibitor's H", "shortest_distances_Å": {"its Ru to the face's Ru": 2.73, "its Ru to an inhibitor's N": 2.07}, "height_of_its_Ru_above_the_undisturbed_layer's_highest_heavy_atom_Å": 0.2, "bader_charge_of_the_bound_molecule_e": -0.09, "binding_energy_eV": {"r²SCAN+rVV10": -1.78, "rev-vdW-DF2": -1.54, "optB88-vdW": -1.72, "spread": "0.24 eV (13%)"}, "vibrations": "estimated", "desorption": {"log10_prefactor_per_second_at_250_C": 17.8, "log10_rate_constant_per_second": {"r²SCAN+rVV10": [-2.7, 1.2, 3.9], "rev-vdW-DF2": [0.2, 3.6, 5.9], "optB88-vdW": [-2.0, 1.8, 4.4], "spread": [2.9, 2.4, 2.0]}}}, "fastest_reaction_by_r²SCAN+rVV10_at_250_C": {"equation": "Ru(EtCp)(NC₄H₄) → C₁₁H₁₂NRu* + H*, by C–H scission", "doubts": ["Its product was made from a whole precursor that had reached the metal, by moving one H atom, and no path to that form was searched.", "Some of these results are doubtful; see the notes after them."], "sort": "scission of one of its C–H bonds", "lengths_at_its_top_Å": {"C–H, parting": 1.72}, "barrier_eV": {"r²SCAN+rVV10": 0.73, "rev-vdW-DF2": 0.71, "optB88-vdW": 0.93, "spread": "0.22 eV (30%)"}, "top_eV": {"r²SCAN+rVV10": -1.05, "rev-vdW-DF2": -0.82, "optB88-vdW": -0.8, "spread": "0.25 eV (24%)"}, "reaction_energy_eV": {"r²SCAN+rVV10": -1.86, "rev-vdW-DF2": -1.53, "optB88-vdW": -1.52, "spread": "0.34 eV (18%)"}, "vibrations": "estimated", "log10_prefactor_per_second_at_250_C": 12.2, "notes_on_the_results": {"doubts": ["By r²SCAN+rVV10 at 250 °C its H could return within a second, so its rate holds only if that H is carried off.", "The search moved inhibitors by up to 2.9 Å across the face, and the energies include that. No barrier to those moves was calculated, so the layer may block more than this shows."]}}, "log10_rate_of_the_fastest_reaction_per_site_per_second": {"r²SCAN+rVV10": [4.2, 4.2, 4.1], "rev-vdW-DF2": [4.2, 4.2, 4.1], "optB88-vdW": [3.3, 4.1, 4.1], "spread": [0.9, 0.1, 0.0]}, "other_reactions": [{"equation": "[C₆H₅N]H* + Ru(EtCp)(NC₄H₄) → [C₆H₅N]Ru(NC₄H₄)* + EtCpH, where the inhibitor's group is in square brackets, and the product has changes beyond this equation (with all the products on the surface, 1 C–H bond parted)", "doubts": ["Its way in between the inhibitors wasn't followed all the way from the gas, and may have a higher point.", "Some of these results are doubtful; see the notes after them."], "r²SCAN+rVV10": {"top_eV": 0.16, "reaction_energy_with_the_by_product_in_the_gas_eV": 0.01}, "notes_on_the_results": {"doubts": ["Other bonds changed too, or an inhibitor was pushed up, and the energies include that."]}}], "notes_on_the_results": {"doubts": ["The search moved inhibitors by up to 2.8 Å across the face, and the energies include that. No barrier to those moves was calculated, so the layer may block more than this shows."]}}, "SiOCH": "It wasn't calculated, since this layer isn't shown to stay at any of these temperatures, by any of the methods."}, "precursor_on_a_layer_with_one_molecule_missing": {"Ru(0001)": {"cell": "1.57 nm², with 126 atoms in the slab and its layer, 2×2 k-points and a cutoff of 510 eV", "not_searched": ["No further reaction was searched, since in the learned potential the precursor reacts freely with the face itself."], "whole_molecule": {"held_by": "bonding of its Ru to the face's Ru, bonding of its N to the face's Ru and bonding of its C to the face's Ru", "shortest_distances_Å": {"its N to the face's Ru": 2.1, "its Ru to the face's Ru": 2.55}, "height_of_its_Ru_above_the_undisturbed_layer's_highest_heavy_atom_Å": 0.0, "bader_charge_of_the_bound_molecule_e": -0.42, "binding_energy_eV": {"r²SCAN+rVV10": -3.64, "rev-vdW-DF2": -3.29, "optB88-vdW": -3.26, "spread": "0.38 eV (10%)"}, "vibrations": "estimated", "desorption": {"log10_prefactor_per_second_at_250_C": 18.7, "log10_rate_constant_per_second": {"r²SCAN+rVV10": [-24.0, -15.8, -10.3], "rev-vdW-DF2": [-19.8, -12.4, -7.4], "optB88-vdW": [-19.4, -12.1, -7.2], "spread": [4.6, 3.7, 3.1]}}}, "fastest_reaction_by_r²SCAN+rVV10_at_250_C": {"equation": "Ru(EtCp)(NC₄H₄) → Ru(EtCp)* + NC₄H₄*", "doubts": ["Some of these results are doubtful; see the notes after them."], "sort": "scission of its Ru–NC₄H₄ bond", "lengths_at_its_top_Å": {"Ru–N, parting": 2.82, "Ru–C, parting": 3.89}, "barrier_eV": {"r²SCAN+rVV10": 0.77, "rev-vdW-DF2": 0.77, "optB88-vdW": 0.72, "spread": "0.05 eV (6%)"}, "top_eV": {"r²SCAN+rVV10": -2.88, "rev-vdW-DF2": -2.52, "optB88-vdW": -2.54, "spread": "0.36 eV (12%)"}, "reaction_energy_eV": {"r²SCAN+rVV10": -3.01, "rev-vdW-DF2": -2.67, "optB88-vdW": -2.71, "spread": "0.34 eV (11%)"}, "vibrations": "estimated", "log10_prefactor_per_second_at_250_C": 12.9, "notes_on_the_results": {"doubts": ["By r²SCAN+rVV10 at 250 °C its product mostly falls back, so its rate rests on the assumed further step, and would be higher if that is quicker, as when its parts move apart on the metal or one of them desorbs."]}}, "log10_rate_of_the_fastest_reaction_per_site_per_second": {"r²SCAN+rVV10": [-7.4, -5.9, -4.9], "rev-vdW-DF2": [-7.3, -5.9, -4.9], "optB88-vdW": [-6.4, -5.1, -4.3], "spread": [1.0, 0.8, 0.6]}}, "SiOCH": "It wasn't calculated, since this layer isn't shown to stay at any of these temperatures, by any of the methods."}, "comparison": {"about": "These are calculated steps on ideal slabs, and no forecast of whether or where a film grows, even where the methods agree. A rule that we built on such steps called 22 of 50 published cases of selective deposition rightly (44%), where always saying “no selectivity” gets 25. What follows comes from the same states as the rates above. The precursor's uptake is how often an empty site gains it for at least a second. Where the bound molecule stays that long, every collision is assumed to count, less any that a calculated saddle before that state turns back. Otherwise it's the collisions times the chance of its likeliest reaction that leaves its central atom there. It has a range where a product can fall back or carry that atom off, or where the whole molecule, if it ignored its neighbours, would fill most sites but leaves within a second, as the further step that uses that state up takes a second or no time. Where r²SCAN+rVV10 has a by-product leave within that second, its calculated exit is the further step, and gives no range. By our own criterion the inhibitor stays where a lone molecule takes the layer's form within 100 s at 100 Pa, and then can't return to the gas within a second. A form that loses an H to a metal, or an acidic one to a bare metallic nitride's N or a metal's adsorbed O (whose hop to the metal is assumed), stays instead unless it's over 0.2 eV uphill in free energy, with that H adsorbed or gone as H₂ at 0.1 Pa, and always where we lack the H's energy. The layer is then taken to be complete, unless heat removes one of its molecules, or takes one over the top of a scission on a metal (other than a β hydrogen's), within a second, which may only thin it, and the precursor then has no rate. Nor has it where a form that wouldn't last crosses such a top, or loses one of two fragments other than H, sooner than it returns to the gas. Otherwise, where no form stays the surface is taken to be clean, though a few molecules may still break there, and where only another form does, whose layer wasn't calculated, the precursor has no rate. A layer is full by our own cut-off on what a further molecule gains, and a missing molecule's site is as it was before the inhibitor came. Further bonds, cross-links and reactions of a molecule's leftover ligands are left out, and only a few sorts of loss were searched. A form that has given off a by-product is assumed not to return, though on a hydroxylated oxide it might, by taking a neighbouring OH's proton.", "the_inhibitor's_fate": {"Ru(0001)": {"note": "These leave out its decomposition, which has no calculated rate.", "r²SCAN+rVV10": ["stays unless it decomposes", "stays unless it decomposes", "stays unless it decomposes"], "rev-vdW-DF2": ["stays unless it decomposes", "stays unless it decomposes", "stays unless it decomposes"], "optB88-vdW": ["stays unless it decomposes", "stays unless it decomposes", "stays unless it decomposes"]}, "SiOCH": {"r²SCAN+rVV10": ["doesn't stay by the paths that were found", "doesn't stay by the paths that were found", "doesn't stay"], "rev-vdW-DF2": ["doesn't stay by the paths that were found", "doesn't stay by the paths that were found", "doesn't stay"], "optB88-vdW": ["doesn't stay by the paths that were found", "doesn't stay by the paths that were found", "doesn't stay"], "HSE06-D3(BJ)": ["doesn't stay by the paths that were found", "doesn't stay by the paths that were found", "doesn't stay"], "ωB97M-V": ["doesn't stay by the paths that were found", "doesn't stay by the paths that were found", "doesn't stay"]}}, "log10_of_the_precursor's_uptake_on_Ru(0001)_over_that_on_SiOCH": {"without the inhibitor": {"r²SCAN+rVV10": [13.9, 11.4, 9.7], "rev-vdW-DF2": [12.8, 10.5, 9.0], "optB88-vdW": [10.0, 8.2, 7.0], "spread": [3.9, 3.2, 2.7]}}, "at_250_C": {"the inhibitor": "By r²SCAN+rVV10, on Ru(0001) the inhibitor stays unless it decomposes, and on SiOCH it doesn't stay by the paths that were found. On Ru(0001) one more molecule would still lower the free energy, by about 0.2 eV, so a real layer may be denser, and may block better. On Ru(0001) no rate is given for the layer's loss by heat. The film's own surface is like Ru(0001), so in this model further doses of the inhibitor would fare on the film as they do there.", "without the inhibitor": "By r²SCAN+rVV10, on Ru(0001) the precursor binds by 4.4 eV and stays, and is assumed to be taken up at every collision, which is an upper limit, as any barrier on its way in is left out. On Ru(0001) its bound state already has a bond far longer than in the gas, and so is partly reacted. On SiOCH the precursor is taken up by reacting (O–H* + Ru(EtCp)(NC₄H₄) → O–Ru(EtCp)* + pyrrole), at about 10^-7 s⁻¹. On SiOCH that reaction may have an easier way than the one that is given, so the rate may be too low. Its calculated uptake is at least tenfold faster on Ru(0001) by all 3 methods."}}, "run_times": {"about": "Measured hours of all the calculations that this pair draws on, most of which other records share. A card is a GPU.", "programs": ["dft", "dft", "PET-MAD-S 1.6.0", "dft-python", "simple-dftd3 1.7"], "r²SCAN+rVV10": {"core_hours": 1449.48}, "rev-vdW-DF2": {"core_hours": 186.74}, "optB88-vdW": {"core_hours": 194.37}, "HSE06-D3(BJ)": {"core_hours": 26.09, "card_hours": 0.07}, "ωB97M-V": {"core_hours": 106.4, "card_hours": 0.15}, "searches, and other runs": {"core_hours": 624.58, "card_hours": 0.29}}}